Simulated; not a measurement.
{"formula": "AgIn5Se4S4", "space_group": "P-42m", "property": "large polarons", "method": {"name": "r²SCAN+rVV10, by Fröhlich's model and Feynman's solution of it, from the band masses, the Born charges and the vibrations at Γ, with the response to a field in r²SCAN", "program": "dft", "known_error": "In our tests on six simple semiconductors and halides, the electrons' coupling lay within 20% of the value that follows from measurements in five (listed by Devreese, arXiv:cond-mat/0004497) and was half of it in CuCl (whose measured phonon we took from memory), and holes, edges of d or f bands and compounds of Pb, Bi or Po weren't tested."}, "notes": ["Spin–orbit coupling is left out. Where an edge is made of the levels of In or Se, other than s levels, it can change that carrier's mass severalfold, and the other values change with the mass.", "Masses are in electron masses, at the polar phonons' energy from each band edge, and α is the Fröhlich coupling. The model leaves out short-range forces, which can trap a carrier whatever its α.", "The remaining notes are on the crystal's structure and ground state.", "r²SCAN+rVV10 puts Cu's and Ag's filled d levels too high, so such a compound's gap is typically 0.6 to 1.1 eV too narrow, and can close."], "caution": "Some of these results are doubtful; see the notes after them.", "values": {"electron_frohlich_coupling": 0.568, "electron_polaron_binding_meV": 14, "electron_polaron_mass_m_e": 0.17, "hole_frohlich_coupling": 1.93, "hole_polaron_binding_meV": 47, "hole_polaron_mass_m_e": 2.2, "mean_longitudinal_polar_phonon_meV": 24}, "structure": {"cell": {"a": 5.71, "c": 11.484}, "sites": [["Ag", "1a", 0, 0, 0], ["In", "1b", 0.5, 0.5, 0.5], ["In", "4m", 0, 0.5, 0.2566], ["Se", "4n", 0.2755, 0.2755, 0.1227], ["S", "4n", 0.2338, 0.2338, 0.6081]], "relaxed_in": "r²SCAN+rVV10", "starting_structure": "a calculated one, made by putting other elements into a structure from the Materials Project or the Crystallography Open Database and relaxing it with the learned potential PET-OMat"}, "ground_state": {"method": "r²SCAN+rVV10", "program": "dft", "energy_above_hull_meV_per_atom": 37, "magnetic_order": "none"}, "notes_on_the_results": {"notes": ["ε∞ is 6.58 and ε₀ is 10.5, and 1/ε∞ − 1/ε₀, as a mean over directions, is 0.0564. The longitudinal polar modes that screen most lie between 6 and 40 meV. One mean stands for them only roughly.", "Electrons, at Γ: the conductivity mass is 0.16, and α uses ⟨√m⟩² = 0.16. Summed over the polar modes, α is 0.57, and with a mean phonon of 24 meV the length √(ħ/2mω) is 32.0 Å. The polaron is bound by 13.6 meV, and its mass is 0.17.", "Holes, at A: the conductivity mass is 1.3, and α uses ⟨√m⟩² = 1.9, over 2 bands. Summed over the polar modes, α is 1.93, and with a mean phonon of 24 meV the length √(ħ/2mω) is 9.2 Å. The polaron is bound by 47.3 meV, and its mass is 2.2. With the band's anisotropy, the coupling is taken to add to the polaron's mass as α = 2.57 would in a round band. The bands' mixing, which is left out, would make the polaron heavier. By direction and band, the masses run from about 0.33 to 10 or more, so one mass stands for them only roughly.", "With so narrow a calculated gap, ε∞ and a light band's mass can be far off, and the polarons' values with them."]}, "run_times": {"this_property": ["r²SCAN+rVV10 finite-difference Γ-point phonons with their ground state (14 atoms, 64 k-points): 2.2 min on 16 vCPUs (Intel Xeon).", "r²SCAN DFPT permittivity and Born charges with their ground state (14 atoms, 64 k-points, 216-point k-mesh for the density and further k-points of its own for the field's response): 74 s on 16 vCPUs (AMD EPYC).", "r²SCAN+rVV10 single point with band energies, 2 runs (14 atoms, 64 k-points, bands at 49 k-points): 15 to 19 s each on 16 vCPUs.", "r²SCAN+rVV10 single point with band energies (14 atoms, 64 k-points, bands at 1 k-point): 21 s on 4 vCPUs (Intel Xeon).", "Together these used 65 vCPU-minutes."]}}